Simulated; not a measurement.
{"series": "Guests put into the same voids of amorphous Ru₅₀Ta₅₀, in which only the guest changes", "guest": "Y", "host": "amorphous Ru₅₀Ta₅₀", "what": "One extra Y atom, put in turn into each cell's roomiest void and the roomiest that lies 4.5 Å or more from that, and the lowest way that was found out of the place in which it comes to rest. That can be the site of a host atom, which it has pushed away. These are single hops, often uphill or with neighbours moving too, and not a path across the film.", "method": "Plane-wave PAW DFT in our DFT code, in neutral cells at the host's own lattice, with a Gaussian smearing of 0.1 eV and no vibrational terms. r²SCAN relaxed the atoms to about 0.025 eV/Å, and ran climbing-image elastic bands to 0.06, at the one k-point (¼, ¼, ¼) and without the program's default test that a top has only one unstable direction. Its energies are single points with a search for lower electronic states, on a shifted 2×2×2 mesh, with a smooth cutoff centred on 510 eV, and are extrapolated to no smearing. PBEsol and RPBE have the same structures, scaled to the host's volume in that functional, with no relaxation or search of their own, so a very low barrier can come out negative. They start from r²SCAN's state, or for a foreign guest from V to Ni afresh, with a moment on it.", "search": "The learned potential PET-MAD-S 1.6 let the guest fall, up to six times, to any lower state that it found within 2 Å or behind a barrier under 0.3 eV. It then pulled it in up to 16 directions until it rested in a well 2 Å or more away, and relaxed up to six of those paths. r²SCAN ran up to four of the lowest. From r²SCAN's start, another learned potential then made bands to up to 32 points around the guest, and r²SCAN ran up to three of the lowest. Where r²SCAN met a lower start, both searches proposed again from there, for up to six rounds in all. r²SCAN's lowest band from the last start that moves the guest 1.8 Å or more is given, with any that ends in a well preferred.", "definitions": "The solution energy is the cell's with the guest, less the host's and that of an atom of the guest's element. Where the host relaxed to a lower state once the guest was taken out, that state is the reference (host_settled_by_eV). The barrier is the path's top over its start, and the top over the element is the sum of those two. Any settling of the glass along the path counts in its top and end. An element's reference is its crystal, relaxed in each functional: hexagonal close-packed Y (μB an atom: 0.7 in r²SCAN, though the real metal is no magnet). A rate is (kT/h) exp(−barrier/kT), with that prefactor assumed, for a guest that is already at the start. It ignores the hop back, and so is no rate of diffusion. Neighbours lie within 0.45 Å of the sum of the two covalent radii. Charges and volumes are Bader's, and are null where the program warned of unstable basins at or beside the guest, and for Be, whose charges proved erratic. Moments are Hirshfeld's, and in a host that is otherwise no magnet a small one on the cell alone may be an artefact. atoms_near lists those within 3.6 Å of the guest, by their x, y and z from it in Å. band is at the one k-point, and gives each image's distance of the guest from its start in Å, and its energy in eV. Of the other bands, an unfinished one was usually stopped as too high, so its top is no saddle, and one to no well ends under 0.05 eV below its top. band's_warnings are the program's own codes. estimated_change_at_a_relaxed_volume_eV comes from the pressures and the bulk modulus, and isn't included in any value.", "lab_check": "This missed its check. In 16 scored cases in glasses of metals alone, the main method's mean barrier was on average 48% from the measured activation energy of diffusion (Hahn et al., 1987; Dörner and Mehrer, 1991; Sharma et al., 1994; Faupel et al., 2003; Rigoni et al., 2024), and too low in all, where our mark was 20%. So these single hops' barriers and rates shouldn't be taken for those of long-range diffusion. Changes between guests in one glass were off by a mean of 0.18 eV, or 65% of their measured size, and 8 of the 8 over 0.3 eV had the right sign. Ag's mean barrier in CuZr was 32% over a doubtful measurement that we had set aside beforehand. No solution energy was checked.", "known_errors": "Sites differ, so in nitrides and carbides a case's mean solution energy has a standard error of about 0.24 eV (34% of its typical size), and its mean barrier one of 0.23 eV (18%). In other hosts those are 0.16 eV (26%) and 0.18 eV (16%). A missed path leaves a barrier too high, and a missed site leaves a solution energy too high and usually its barrier too low. A settling of the glass that no run exposed counts as binding, and leaves a solution energy too low. The later rounds of the search lowered the first round's top by over 0.1 eV in 161 of 791 voids. In 5% of hops the motion across the top is chiefly the host's, so the barrier of the guest's own step may differ. In 15 cases, a search twice as hard from another seed moved 90 solution energies by a mean of 0.24 eV (31% of their mean size): 22 down and 14 up by over 0.1 eV, and at worst by 2.0. It moved 88 barriers by a mean of 0.29 eV (22% of their mean size): 22 down and 24 up by over 0.1 eV, and at worst by 2.5. It moved those 15 cases' mean barriers by a mean of 0.16 eV (12% of their mean size). Going from the one k-point to the mesh moved 1309 barriers of voids and vacancies by a mean of 0.05 eV (5% of their mean size), and a 3×3×3 mesh then moved 16 voids' barriers by a mean of 0.02 eV (1% of their mean size). VASP's r²SCAN, on the same structures, differed from 23 barriers by a mean of 0.005 eV (0.5% of their mean size). The test of a top's order left 13 voids' barriers unchanged, 12 of them in metallic glasses. Three more, in trial cells of nitrides, gave no comparison, as the repeat found a lower start. No larger cell was tried.", "the_host": {"cells": "3 periodic cells with no surface, chosen from four or five for a low energy and no strong Bragg peak, though so small a cell can be partly ordered or demixed. Learned potentials quenched them from the melt (NEP89, under 1 GPa, at about 9 K/ps; PET-MAD-S 1.6 at about 60 and 70 K/ps). The learned PET-MAD-S 1.6 annealed each briefly and kept whichever of 550 or more local disturbances, swaps of unlike atoms among them, lowered it, and r²SCAN relaxed it to about zero stress. Such a glass can still settle further, and a deposited film can be more porous, less pure or crystalline.", "atoms_in_a_cell": {"Ru": 50, "Ta": 50}, "in_r²SCAN_without_spin": {"density_g_cm3": 14.5, "one_cell's_rough_bulk_modulus_GPa": 250, "states_at_the_Fermi_level_per_eV_and_atom": 0.72, "mean_Bader_charges_e": {"Ru": -1.0, "Ta": 1.0}}}, "over_the_voids": {"solution_energy_eV": {"count": 6, "mean": {"r²SCAN": 0.98, "PBEsol": 0.84, "RPBE": 0.92}, "r²SCAN's_range": [-0.46, 1.93], "r²SCAN's_standard_error": 0.33, "methods'_agreement_beyond_0.05_eV": {"on_each_member's_sign": {"agree": 6, "disagree": 0}, "on_each_pair's_order": {"agree": 15, "disagree": 0}}}, "barrier_eV": {"count": 6, "mean": {"r²SCAN": 2.01, "PBEsol": 2.01, "RPBE": 1.82}, "r²SCAN's_range": [1.0, 2.86], "r²SCAN's_standard_error": 0.27, "methods'_agreement_beyond_0.05_eV": {"on_each_member's_sign": {"agree": 6, "disagree": 0}, "on_each_pair's_order": {"agree": 13, "disagree": 1, "too_close_to_tell": 1}}}, "top_over_the_element_eV": {"count": 6, "mean": {"r²SCAN": 2.99, "PBEsol": 2.84, "RPBE": 2.73}, "r²SCAN's_range": [2.37, 3.77], "r²SCAN's_standard_error": 0.26, "methods'_agreement_beyond_0.05_eV": {"on_each_member's_sign": {"agree": 6, "disagree": 0}, "on_each_pair's_order": {"agree": 13, "disagree": 1, "too_close_to_tell": 1}}}}, "voids": [{"cell": 1, "took_the_site_of_a_host_atom": "Ta", "solution_energy_eV": {"r²SCAN": 1.36, "PBEsol": 1.25, "RPBE": 1.28}, "barrier_eV": {"r²SCAN": 1.0, "PBEsol": 0.83, "RPBE": 0.8}, "top_over_the_element_eV": {"r²SCAN": 2.37, "PBEsol": 2.08, "RPBE": 2.08}, "end_over_start_eV": {"r²SCAN": 0.86, "PBEsol": 0.66, "RPBE": 0.69}, "log10_of_the_hop's_rate_per_s": {"100 °C": {"r²SCAN": -0.7, "PBEsol": 1.7, "RPBE": 2.1, "spread": 2.8}, "400 °C": {"r²SCAN": 5.6, "PBEsol": 6.9, "RPBE": 7.2, "spread": 1.6}}, "in_r²SCAN": {"start's_distance_from_the_void_Å": 1.5, "at_the_start": {"neighbours": {"Ru": {"count": 9, "shortest_Å": 2.64, "mean_Å": 3.14}, "Ta": {"count": 7, "shortest_Å": 2.82, "mean_Å": 3.3}}, "charge_e": 1.43, "volume_Å³": 13.8, "moment_μB": 0.0, "atoms_near": "Ru -1.78 -1.87 0.56; Ru -0.48 0.55 2.67; Ru -0.06 -1.97 -2.01; Ta 1.47 2.09 1.20; Ta 0.89 1.69 -2.13; Ru -2.32 -0.23 -1.80; Ta 0.30 -1.91 2.53; Ta -3.06 1.05 0.42; Ru 2.27 -0.08 2.36; Ru 2.30 -2.23 0.72; Ta 2.28 -0.97 -2.17; Ru 3.27 0.63 -0.42; Ru -1.62 2.67 -1.35"}, "host_atoms_displaced_over_1_Å_at_the_start": {"Ru": 1, "Ta": 1}, "rise_in_the_cell's_pressure_on_insertion_GPa": 4.1, "estimated_change_at_a_relaxed_volume_eV": {"solution_energy": -0.33, "barrier": -0.11}, "at_the_top": {"neighbours": {"Ru": {"count": 7, "shortest_Å": 2.81, "mean_Å": 3.24}, "Ta": {"count": 7, "shortest_Å": 3.0, "mean_Å": 3.08}}, "charge_e": 1.42, "volume_Å³": 14.5, "moment_μB": 0.0}, "moving_most_across_the_top": "Ru, 3.1 Å from the guest", "at_the_end": {"neighbours": {"Ru": {"count": 6, "shortest_Å": 2.79, "mean_Å": 3.04}, "Ta": {"count": 8, "shortest_Å": 2.89, "mean_Å": 3.17}}, "charge_e": 1.39, "volume_Å³": 13.9, "moment_μB": 0.0}, "jump_Å": 2.21, "neighbours_left_behind": 8, "other_atoms_that_moved_over_1_Å": ["Ru 2.4", "Ta 1.8", "Ru 1.6", "Ru 1.6"], "band": [[0.0, 0.0], [0.1, 0.11], [0.4, 0.26], [0.5, 0.66], [0.6, 0.86], [0.8, 0.74], [1.0, 0.82], [1.2, 0.85], [1.8, 1.08], [2.0], [2.2, 0.99]], "other_bands'_tops_eV": ["1.21"], "moved_with_spin": false, "rise_in_the_cell's_pressure_from_start_to_top_GPa": 0.62}}, {"cell": 1, "solution_energy_eV": {"r²SCAN": 1.93, "PBEsol": 1.71, "RPBE": 1.82}, "barrier_eV": {"r²SCAN": 1.85, "PBEsol": 1.8, "RPBE": 1.67}, "top_over_the_element_eV": {"r²SCAN": 3.77, "PBEsol": 3.51, "RPBE": 3.49}, "end_over_start_eV": {"r²SCAN": 1.77, "PBEsol": 1.72, "RPBE": 1.58}, "log10_of_the_hop's_rate_per_s": {"100 °C": {"r²SCAN": -12.1, "PBEsol": -11.4, "RPBE": -9.6, "spread": 2.5}, "400 °C": {"r²SCAN": -0.7, "PBEsol": -0.3, "RPBE": 0.7, "spread": 1.4}}, "in_r²SCAN": {"start's_distance_from_the_void_Å": 1.7, "at_the_start": {"neighbours": {"Ru": {"count": 9, "shortest_Å": 2.83, "mean_Å": 3.19}, "Ta": {"count": 7, "shortest_Å": 2.64, "mean_Å": 3.06}}, "charge_e": 1.38, "volume_Å³": 13.5, "moment_μB": 0.0, "atoms_near": "Ta 1.73 1.79 -0.89; Ru -2.44 -0.78 -1.22; Ta -2.24 -0.74 1.58; Ru -1.20 1.98 1.69; Ta -0.15 -1.67 -2.35; Ru 2.50 -0.83 -1.33; Ru 0.06 -2.07 2.12; Ta 0.39 0.29 3.00; Ru 1.91 2.14 1.60; Ru -1.09 0.93 -2.99; Ru -1.07 -3.14 0.16; Ta -2.70 1.89 -0.45; Ta 1.77 -2.83 -0.13; Ta 2.76 -0.69 1.76; Ru -0.60 3.20 -0.94"}, "host_atoms_displaced_over_1_Å_at_the_start": {"Ru": 1, "Ta": 2}, "rise_in_the_cell's_pressure_on_insertion_GPa": 3.88, "estimated_change_at_a_relaxed_volume_eV": {"solution_energy": -0.29, "barrier": -0.12}, "at_the_top": {"neighbours": {"Ru": {"count": 6, "shortest_Å": 2.57, "mean_Å": 3.01}, "Ta": {"count": 9, "shortest_Å": 2.67, "mean_Å": 3.31}}, "charge_e": 1.24, "volume_Å³": 13.8, "moment_μB": 0.0, "atoms_near": "Ru -1.40 -0.85 1.99; Ru -2.09 -1.30 -0.79; Ta 1.33 -0.88 -2.14; Ta 2.23 1.48 0.91; Ru 1.43 1.59 -1.88; Ta -0.53 2.11 1.95; Ta 0.78 -2.41 1.85; Ta -2.98 1.23 0.36; Ru 0.12 -3.19 -0.67; Ru 2.86 -0.90 1.57; Ru 0.90 0.39 3.25; Ta -1.03 0.45 -3.27; Ta -0.72 3.02 -1.62"}, "moving_most_across_the_top": "the guest", "at_the_end": {"neighbours": {"Ru": {"count": 6, "shortest_Å": 2.57, "mean_Å": 2.96}, "Ta": {"count": 10, "shortest_Å": 2.68, "mean_Å": 3.35}}, "charge_e": 1.31, "volume_Å³": 13.5, "moment_μB": 0.0}, "jump_Å": 2.61, "neighbours_left_behind": 7, "other_atoms_that_moved_over_1_Å": ["Ta 2.1", "Ta 1.4", "Ru 1.2"], "band": [[0.0, 0.0], [0.2, 0.07], [0.5, 0.27], [0.9, 0.77], [1.3, 1.4], [1.7, 1.63], [2.1, 1.66], [2.4, 1.77], [2.5, 1.74], [2.6, 1.72]], "other_bands'_tops_eV": ["2.17 (unfinished)"], "moved_with_spin": false, "rise_in_the_cell's_pressure_from_start_to_top_GPa": 0.71}}, {"cell": 2, "took_the_site_of_a_host_atom": "Ta", "solution_energy_eV": {"r²SCAN": -0.46, "PBEsol": -0.37, "RPBE": -0.35}, "barrier_eV": {"r²SCAN": 2.86, "PBEsol": 2.64, "RPBE": 2.63}, "top_over_the_element_eV": {"r²SCAN": 2.4, "PBEsol": 2.26, "RPBE": 2.28}, "end_over_start_eV": {"r²SCAN": 1.64, "PBEsol": 1.47, "RPBE": 1.55}, "log10_of_the_hop's_rate_per_s": {"100 °C": {"r²SCAN": -25.7, "PBEsol": -22.7, "RPBE": -22.7, "spread": 3.0}, "400 °C": {"r²SCAN": -8.3, "PBEsol": -6.6, "RPBE": -6.6, "spread": 1.7}}, "in_r²SCAN": {"start's_distance_from_the_void_Å": 1.9, "at_the_start": {"neighbours": {"Ru": {"count": 8, "shortest_Å": 2.73, "mean_Å": 3.14}, "Ta": {"count": 8, "shortest_Å": 3.0, "mean_Å": 3.26}}, "charge_e": 1.51, "volume_Å³": 13.8, "moment_μB": 0.0, "atoms_near": "Ru -1.44 1.00 2.09; Ru 2.55 -1.36 -0.12; Ru 0.81 2.49 1.30; Ru -0.33 1.20 -2.73; Ta -2.97 -0.14 0.35; Ta 1.03 -0.96 -2.65; Ta 2.53 1.37 -1.10; Ru -1.49 -1.68 -2.16; Ta -0.96 -1.64 2.56; Ta 0.37 -3.15 -0.36; Ta 1.45 0.39 2.91; Ta 0.23 3.15 -1.04; Ru -2.29 2.29 -0.90; Ru -2.09 -2.62 0.39"}, "host_atoms_displaced_over_1_Å_at_the_start": {"Ru": 1, "Ta": 2}, "rise_in_the_cell's_pressure_on_insertion_GPa": 3.96, "estimated_change_at_a_relaxed_volume_eV": {"solution_energy": -0.33, "barrier": -0.11}, "at_the_top": {"neighbours": {"Ru": {"count": 6, "shortest_Å": 2.48, "mean_Å": 3.01}, "Ta": {"count": 8, "shortest_Å": 2.85, "mean_Å": 3.29}}, "charge_e": 1.35, "volume_Å³": 14.3, "moment_μB": 0.0, "atoms_near": "Ru 1.67 1.83 -0.16; Ru -2.58 -0.73 -0.34; Ta -1.16 -1.18 -2.31; Ru -0.85 2.74 -0.34; Ta 2.37 -0.43 1.61; Ta -0.43 -2.76 1.05; Ru 0.39 1.67 2.46; Ta -2.00 1.82 1.79; Ru -1.87 1.37 -2.41; Ta 0.67 2.01 -2.71; Ta 0.41 -1.00 3.41; Ta -2.71 -1.05 2.12"}, "moving_most_across_the_top": "Ta, 2.8 Å from the guest", "at_the_end": {"neighbours": {"Ru": {"count": 7, "shortest_Å": 2.66, "mean_Å": 3.01}, "Ta": {"count": 7, "shortest_Å": 2.74, "mean_Å": 3.09}}, "charge_e": 1.29, "volume_Å³": 13.3, "moment_μB": 0.0}, "jump_Å": 2.83, "neighbours_left_behind": 10, "other_atoms_that_moved_over_1_Å": ["Ru 2.6", "Ta 2.6", "Ta 1.1", "Ru 1.1", "Ta 1.0"], "band": [[0.0, 0.0], [0.1, 0.36], [0.1, 0.64], [0.3, 2.19], [0.7, 2.34], [1.1, 2.27], [1.4, 2.55], [1.7, 2.75], [2.2, 2.38], [2.6, 2.02], [2.8, 1.54]], "moved_with_spin": false, "rise_in_the_cell's_pressure_from_start_to_top_GPa": 0.62}}, {"cell": 2, "took_the_site_of_a_host_atom": "Ru", "solution_energy_eV": {"r²SCAN": 0.66, "PBEsol": 0.35, "RPBE": 0.58}, "barrier_eV": {"r²SCAN": 1.93, "PBEsol": 2.18, "RPBE": 1.75}, "top_over_the_element_eV": {"r²SCAN": 2.59, "PBEsol": 2.54, "RPBE": 2.33}, "end_over_start_eV": {"r²SCAN": 1.7, "PBEsol": 1.93, "RPBE": 1.56}, "log10_of_the_hop's_rate_per_s": {"100 °C": {"r²SCAN": -13.2, "PBEsol": -16.6, "RPBE": -10.8, "spread": 5.8}, "400 °C": {"r²SCAN": -1.3, "PBEsol": -3.2, "RPBE": 0.0, "spread": 3.2}}, "in_r²SCAN": {"start's_distance_from_the_void_Å": 3.4, "at_the_start": {"neighbours": {"Ru": {"count": 9, "shortest_Å": 2.65, "mean_Å": 3.01}, "Ta": {"count": 7, "shortest_Å": 2.91, "mean_Å": 3.25}}, "charge_e": 1.48, "volume_Å³": 13.1, "moment_μB": 0.0, "atoms_near": "Ru 2.55 -0.72 0.05; Ru -2.50 -0.95 0.24; Ru -1.04 -1.14 -2.28; Ta -0.52 2.85 -0.26; Ru 0.28 -2.66 1.26; Ta -1.14 -0.63 2.66; Ru -0.46 1.99 2.28; Ta 1.79 -0.24 -2.51; Ru 1.25 -2.59 -1.41; Ru 1.31 -0.64 2.86; Ru 0.08 1.74 -2.70; Ta 2.24 1.67 1.63; Ru 2.35 2.14 -0.96; Ta -2.40 1.17 -1.98; Ta -2.90 1.36 1.42"}, "host_atoms_displaced_over_1_Å_at_the_start": {"Ru": 1, "Ta": 1}, "rise_in_the_cell's_pressure_on_insertion_GPa": 3.25, "estimated_change_at_a_relaxed_volume_eV": {"solution_energy": -0.23, "barrier": -0.35}, "at_the_top": {"neighbours": {"Ru": {"count": 9, "shortest_Å": 2.72, "mean_Å": 3.13}, "Ta": {"count": 7, "shortest_Å": 2.89, "mean_Å": 3.3}}, "charge_e": 1.51, "volume_Å³": 14.0, "moment_μB": 0.0, "atoms_near": "Ru -2.55 0.22 0.94; Ru 2.65 -0.24 0.93; Ta 2.33 0.45 -1.65; Ru 0.57 -2.01 2.18; Ru 0.64 -1.58 -2.49; Ru -2.36 -0.24 -1.87; Ru 1.89 -2.44 -0.23; Ru 0.46 2.49 -1.79; Ta -0.90 0.04 2.99; Ta -2.16 2.07 -0.99; Ta -0.53 -3.21 0.15; Ta -0.24 3.17 0.75; Ta -0.27 0.58 -3.33"}, "moving_most_across_the_top": "Ru, 3.0 Å from the guest", "at_the_end": {"neighbours": {"Ru": {"count": 9, "shortest_Å": 2.8, "mean_Å": 3.13}, "Ta": {"count": 8, "shortest_Å": 2.98, "mean_Å": 3.31}}, "charge_e": 1.52, "volume_Å³": 13.7, "moment_μB": 0.0}, "jump_Å": 2.03, "neighbours_left_behind": 5, "other_atoms_that_moved_over_1_Å": ["Ru 2.4", "Ru 1.7", "Ru 1.5", "Ta 1.2", "Ru 1.1"], "band": [[0.0, 0.0], [0.1, 0.96], [1.0, 1.84], [1.7, 1.61], [1.9, 1.51], [2.0, 1.66], [2.0, 1.57]], "band's_warnings": ["neb_end_point"], "other_bands'_tops_eV": ["1.84", "3.16", "3.37 (unfinished)", "4.02 (unfinished)"], "moved_with_spin": false, "rise_in_the_cell's_pressure_from_start_to_top_GPa": 1.98}}, {"cell": 3, "solution_energy_eV": {"r²SCAN": 1.09, "PBEsol": 0.93, "RPBE": 1.02}, "barrier_eV": {"r²SCAN": 2.63, "PBEsol": 2.78, "RPBE": 2.41}, "top_over_the_element_eV": {"r²SCAN": 3.72, "PBEsol": 3.71, "RPBE": 3.43}, "end_over_start_eV": {"r²SCAN": -0.3, "PBEsol": -0.23, "RPBE": -0.31}, "log10_of_the_hop's_rate_per_s": {"100 °C": {"r²SCAN": -22.6, "PBEsol": -24.6, "RPBE": -19.6, "spread": 5.0}, "400 °C": {"r²SCAN": -6.5, "PBEsol": -7.6, "RPBE": -4.9, "spread": 2.7}}, "in_r²SCAN": {"start's_distance_from_the_void_Å": 2.5, "at_the_start": {"neighbours": {"Ru": {"count": 8, "shortest_Å": 2.7, "mean_Å": 2.99}, "Ta": {"count": 9, "shortest_Å": 2.91, "mean_Å": 3.45}}, "charge_e": 1.49, "volume_Å³": 13.5, "moment_μB": 0.0, "atoms_near": "Ru -1.93 0.50 -1.82; Ru -1.50 0.27 2.30; Ru 1.14 2.63 -0.42; Ta 2.72 -0.30 1.00; Ru -1.01 2.52 1.18; Ta 1.28 -2.48 -1.05; Ru 1.29 1.37 2.31; Ta -2.57 -1.48 0.48; Ru 2.59 0.26 -1.52; Ru 0.45 -0.65 -3.17; Ta 0.38 1.84 -2.70; Ru -0.86 -3.18 0.38; Ta -1.47 -2.06 -2.42"}, "host_atoms_displaced_over_1_Å_at_the_start": {"Ru": 1, "Ta": 1}, "rise_in_the_cell's_pressure_on_insertion_GPa": 3.43, "estimated_change_at_a_relaxed_volume_eV": {"solution_energy": -0.24, "barrier": -0.32}, "at_the_top": {"neighbours": {"Ru": {"count": 7, "shortest_Å": 2.64, "mean_Å": 2.94}, "Ta": {"count": 7, "shortest_Å": 3.0, "mean_Å": 3.45}}, "charge_e": 1.52, "volume_Å³": 14.3, "moment_μB": 0.0, "atoms_near": "Ru -1.12 -1.32 1.99; Ru -1.80 -0.28 -2.03; Ru 1.64 2.09 -0.64; Ru 1.93 0.06 2.05; Ru -0.34 1.06 2.72; Ta 0.53 1.18 -2.70; Ta -2.35 -2.13 0.01; Ru 2.78 -0.35 -1.68; Ta 3.01 -1.52 0.43; Ta 0.95 -3.09 -1.10; Ru 0.59 -1.33 -3.17; Ta -2.25 2.21 -1.65"}, "moving_most_across_the_top": "the guest", "at_the_end": {"neighbours": {"Ru": {"count": 9, "shortest_Å": 2.71, "mean_Å": 3.0}, "Ta": {"count": 7, "shortest_Å": 3.05, "mean_Å": 3.38}}, "charge_e": 1.51, "volume_Å³": 13.3, "moment_μB": 0.0}, "jump_Å": 2.52, "neighbours_left_behind": 8, "other_atoms_that_moved_over_1_Å": ["Ru 3.0", "Ru 2.8"], "band": [[0.0, 0.0], [0.2, 0.7], [0.3, 2.13], [0.8, 2.65], [1.9, 2.32], [1.9, 2.44], [2.1, 2.18], [2.0, 2.09], [2.1, 0.97], [2.4, 0.29], [2.5, -0.23]], "other_bands'_tops_eV": ["3.25 (unfinished)", "3.55 (unfinished)"], "moved_with_spin": false, "rise_in_the_cell's_pressure_from_start_to_top_GPa": 1.84}}, {"cell": 3, "took_the_site_of_a_host_atom": "Ru", "solution_energy_eV": {"r²SCAN": 1.3, "PBEsol": 1.15, "RPBE": 1.15}, "barrier_eV": {"r²SCAN": 1.76, "PBEsol": 1.81, "RPBE": 1.65}, "top_over_the_element_eV": {"r²SCAN": 3.06, "PBEsol": 2.96, "RPBE": 2.8}, "end_over_start_eV": {"r²SCAN": -0.12, "PBEsol": -0.17, "RPBE": -0.14}, "log10_of_the_hop's_rate_per_s": {"100 °C": {"r²SCAN": -10.9, "PBEsol": -11.6, "RPBE": -9.4, "spread": 2.2}, "400 °C": {"r²SCAN": 0.0, "PBEsol": -0.4, "RPBE": 0.8, "spread": 1.2}}, "in_r²SCAN": {"start's_distance_from_the_void_Å": 1.5, "at_the_start": {"neighbours": {"Ru": {"count": 9, "shortest_Å": 2.72, "mean_Å": 3.11}, "Ta": {"count": 8, "shortest_Å": 2.96, "mean_Å": 3.27}}, "charge_e": 1.52, "volume_Å³": 13.6, "moment_μB": 0.0, "atoms_near": "Ru 0.94 1.65 -1.95; Ru -0.57 2.20 1.69; Ta -2.31 -1.41 -1.19; Ru 2.89 0.69 -0.26; Ta 2.03 -1.60 -1.58; Ru -2.05 -1.89 1.33; Ru -2.69 1.02 1.16; Ru -2.24 1.14 -1.85; Ta -0.85 0.12 3.02; Ta 2.08 0.33 2.40; Ta 0.08 -3.20 0.42; Ru 0.68 -1.98 2.59; Ta 1.64 2.88 0.61; Ru -0.27 -2.30 -2.48; Ru 2.79 -1.79 0.96; Ta -1.34 3.17 -0.49"}, "host_atoms_displaced_over_1_Å_at_the_start": {"Ru": 1}, "rise_in_the_cell's_pressure_on_insertion_GPa": 4.21, "estimated_change_at_a_relaxed_volume_eV": {"solution_energy": -0.36, "barrier": -0.1}, "at_the_top": {"neighbours": {"Ru": {"count": 8, "shortest_Å": 2.67, "mean_Å": 2.99}, "Ta": {"count": 7, "shortest_Å": 2.74, "mean_Å": 3.36}}, "charge_e": 1.44, "volume_Å³": 13.6, "moment_μB": 0.0, "atoms_near": "Ru -2.54 0.61 -0.55; Ru 1.48 1.09 1.95; Ru 2.16 1.46 -0.70; Ta -1.04 -2.53 0.16; Ru 1.05 -2.38 -1.47; Ru -1.21 -1.20 -2.55; Ta -0.23 2.96 0.80; Ta 1.32 0.14 -2.79; Ru -1.37 1.21 2.52; Ru -0.75 -1.78 2.56; Ta 3.06 -1.43 -0.28; Ru 0.36 2.75 -2.08; Ta -3.15 -0.43 1.47"}, "moving_most_across_the_top": "Ru, 2.7 Å from the guest", "at_the_end": {"neighbours": {"Ru": {"count": 8, "shortest_Å": 2.69, "mean_Å": 3.02}, "Ta": {"count": 8, "shortest_Å": 2.93, "mean_Å": 3.42}}, "charge_e": 1.5, "volume_Å³": 13.8, "moment_μB": 0.0}, "jump_Å": 2.16, "neighbours_left_behind": 7, "other_atoms_that_moved_over_1_Å": ["Ru 3.2", "Ru 2.1", "Ta 1.1", "Ta 1.1", "Ta 1.0"], "band": [[0.0, 0.0], [0.1, -0.02], [0.2, 0.53], [0.3, 0.99], [0.7, 1.39], [1.3, 1.59], [1.6, 1.88], [1.8, 1.25], [1.8, 0.25], [1.9, -0.07], [2.2, -0.19]], "band's_warnings": ["neb_end_point"], "other_bands'_tops_eV": ["2.03 (unfinished)", "2.08 (unfinished)"], "moved_with_spin": false, "rise_in_the_cell's_pressure_from_start_to_top_GPa": 0.58}}], "run_times": ["a search for paths on the learned potential PET-MAD-S 1.6 (101 atoms): 4,902 s on 16 vCPUs (Intel Xeon).", "r²SCAN relaxations and elastic bands in our DFT code, for a guest in a void, 8 runs (101 atoms): 44 to 202 s each on one H100.", "searches for saddles and their ends with a learned potential, and not DFT, 6 runs (101 atoms): 3 to 146 s each on one shared H100.", "searches for lower electronic states, and single points in r²SCAN, PBEsol and RPBE, in our DFT code, 6 runs (101 atoms): 155 to 182 s each on one H100.", "r²SCAN relaxation of an element's crystal in our DFT code (2 atoms): 22 s on 8 vCPUs (AMD EPYC).", "PBEsol relaxation of an element's crystal in our DFT code (2 atoms): 14 s on 8 vCPUs (AMD EPYC).", "RPBE relaxation of an element's crystal in our DFT code (2 atoms): 13 s on 8 vCPUs (AMD EPYC).", "searches for lower electronic states, and single points in r²SCAN, PBEsol and RPBE, in our DFT code, 3 runs (100 atoms): 46 to 56 s each on one H200."]}